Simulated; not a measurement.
{"formula": "AlSb", "space_group": "F-43m", "property": "the bulk modulus, at the volume where the RPA's energy is least", "method": {"name": "the RPA on the bulk modulus, starting from the crystal as relaxed in r²SCAN+rVV10", "program": "VASP 6.6.1; our DFT code", "by_quantity": ["bulk modulus: RPA"], "in_general": "Exact exchange plus correlation in the random-phase approximation (RPA), on r²SCAN's orbitals, at five volumes, without vibrations. The ground state's own method gives the curve's shape. Against measurements listed by Goldzak et al. (2022) and Levämäki et al. (2014), it missed on average by 2% for seven simple insulators, 4% for ten nonmagnetic transition metals and 7% for five soft metals. r²SCAN missed by 3, 8 and 6%. VASP gives the exchange and correlation energies, or our DFT code for a soft metal, and in a check the other repeats them. Our own scripts choose the cells, combine and extrapolate the runs, and fit the curve.", "caveats": ["The correlation of the outer core of aluminium is left out. In our earlier tests, on PBE's orbitals, that left the volume too large by 0.7% in AlP, 1.1% in AlN and 2.5% in AlAs, and the error allows for it.", "The error is judged from the energies' scatter and their changes with the settings, and from the error of the volume, on which a modulus depends steeply. It leaves out the RPA's own error."]}, "notes": ["VASP calculated the energy by the RPA, with exact exchange, on r²SCAN's orbitals, at 23.91, 26.42, 29.20, 32.27 and 35.66 Å³ per atom.", "The correlation of the outer core of aluminium is left out. In our earlier tests, on PBE's orbitals, that left the volume too large by 0.7% in AlP, 1.1% in AlN and 2.5% in AlAs, and the error allows for it.", "The error is judged from the energies' scatter and their changes with the settings, and from the error of the volume, on which a modulus depends steeply. It leaves out the RPA's own error. The calculations went as far as 125 k-points."], "values": {"bulk_modulus_by_the_RPA_in_GPa": 58}, "structure": {"cell": {"a": 6.159}, "sites": [["Al", "4a", 0, 0, 0], ["Sb", "4c", 0.25, 0.25, 0.25]], "relaxed_in": "r²SCAN+rVV10", "starting_structure": "a measured one from the Crystallography Open Database"}, "notes_on_the_results": {"notes": ["Bulk modulus by the RPA: 58 ± 4 GPa, at zero pressure and without vibrations. That is at 29.16 Å³ per atom, where its energy is least.", "From the same cells r²SCAN+rVV10 gives 57 GPa, at its own 29.20 Å³ per atom. The two methods' own moduli differ by no more than the error, so this doesn't settle which is the larger.", "At those volumes the RPA's energy lies 241, 59, 0, 50 and 183 meV per atom above the lowest of them, and r²SCAN+rVV10's figures are 242, 56, 0, 49 and 179.", "r²SCAN+rVV10's curve is scaled and tilted to fit the RPA's energies, which scatter about it by 2.7 meV per atom. The symmetry is kept, so nothing here tests whether the crystal is stable."], "on_the_method": {"uncertainty_of_the_calculation": {"bulk modulus": "3.3 GPa"}}}, "run_times": {"this_calculation": ["Our DFT code, r²SCAN+rVV10 relaxation in a fixed cell, 5 runs (2 atoms, 9×9×9 k-mesh, 1 step): 3 to 5 s each on 4 vCPUs, summing to 17 s."]}}